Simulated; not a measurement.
{"formula": "AgSb5O13", "space_group": "Cmcm", "property": "relaxed structure and formation energy", "method": {"name": "r²SCAN", "program": "our DFT code", "known_error": "On oxides and halides in our tests, it missed measured formation enthalpies by 0.07 eV per atom and volumes by 1% on average. Its competing phases and elements may have used any of our builds. Put on one zero, their energies agreed within 0.13 meV per atom in nine of ten, but about one magnetic run in fifty ended in another state."}, "notes": ["A learned potential took the relaxation's first steps, and DFT finished it. No distortion of lower symmetry was looked for, except any that an order of spins or orbitals brings, so the crystal may be unstable against one.", "The values with spin–orbit coupling rest on a further run, with no atom moved. All the others leave it out. In our tests on six compounds, our DFT code and VASP differed by 0.01 eV per atom on average in the coupling's effect on the formation energy.", "The hull is built from a list of measured and predicted phases of these elements, in the same method. Most of those were relaxed by a learned potential and then loosely by DFT, which in a few left the potential's cell as it was.", "In our tests the cohesive energies of 22 transition metals missed by 0.4 eV per atom on average, and a compound carries its elements' errors in proportion.", "A label such as Sb1 counts that element's sites, in the structure's order.", "The formation energy is relative to fcc Ag, rhombohedral Sb and O₂ molecules.", "Our list of phases has no other structure of this formula, so none was compared.", "r²SCAN puts Cu's and Ag's filled d levels too high, so such a compound's gap is typically 0.8 to 1.5 eV too narrow, and can close.", "With spin–orbit coupling a gap in r²SCAN is usually too narrow, so it needn't be nearer the real one than the gap without."], "caution": "Some of these results are doubtful; see the notes after them.", "structure": {"cell": {"a": 6.605, "b": 8.915, "c": 16.584}, "sites": [["Ag", "4c", 0, 0.1311, 0.25], ["Sb", "4a", 0, 0, 0], ["Sb", "8f", 0, 0.232, 0.6395], ["Sb", "8f", 0, 0.3853, 0.0794], ["O", "4c", 0, 0.8266, 0.25], ["O", "8e", 0.3105, 0, 0], ["O", "8f", 0, 0.0138, 0.6148], ["O", "8f", 0, 0.2261, 0.5103], ["O", "8f", 0, 0.4466, 0.6526], ["O", "16h", 0.2023, 0.27, 0.1352]], "relaxed_in": "r²SCAN", "before_relaxation": {"source": "a guess, made by putting other elements into another crystal's structure, and relaxing or resizing it with learned potentials", "space_group": "Cmcm", "cell": {"a": 6.615, "b": 8.932, "c": 16.626}, "sites": [["Ag", "4c", 0, 0.1336, 0.25], ["Sb", "4a", 0, 0, 0], ["Sb", "8f", 0, 0.2317, 0.6398], ["Sb", "8f", 0, 0.3854, 0.0793], ["O", "4c", 0, 0.8306, 0.25], ["O", "8e", 0.3109, 0, 0], ["O", "8f", 0, 0.0135, 0.6147], ["O", "8f", 0, 0.2259, 0.5108], ["O", "8f", 0, 0.4464, 0.6532], ["O", "16h", 0.2017, 0.2697, 0.1354]]}}, "values": {"formation_energy_eV_per_atom": -1.372, "energy_above_hull_meV_per_atom": 0, "cohesive_energy_eV_per_atom": 4.14, "band_gap_eV": 0.97, "gap_is_direct": false, "least_direct_gap_eV": 0.99, "density_g_per_cm3": 6.29, "volume_Å3_per_atom": 12.85, "magnetic_order": "none", "formation_energy_with_spin_orbit_eV_per_atom": -1.36, "band_gap_with_spin_orbit_eV": 0.87, "least_direct_gap_with_spin_orbit_eV": 0.88, "dimensions_of_bonding": 3, "is_polar": false, "nearest_neighbours_Å": {"Sb–O": 1.91, "Ag–O": 2.59}, "neighbours": {"Ag": "7 O (2 at 2.59, 4 at 2.64 and 1 at 2.71 Å)", "Sb1, Sb2 and Sb3": "6 O at 1.91 to 2.14 Å [SbO₆ octahedron, uneven bonds, angles 74 to 99°]", "O1 and O6": "2 Sb at 1.91 to 1.97 Å (136 to 148° apart) and 1 Ag at 2.64 to 2.71 Å", "O2 and O4": "3 Sb at 2.02 to 2.14 Å", "O3": "2 Sb at 1.91 and 1.99 Å (106° apart) and 1 Ag at 2.59 Å", "O5": "2 Sb at 1.93 Å (134° apart)"}, "shortest_distances_of_other_pairs_Å": {"Sb–Sb": 3.1, "Ag–Sb": 3.63}, "lowest_mixture_of_other_formulas": [{"formula": "Sb2O5", "space_group": "C2/c", "share_of_atoms": 0.737, "formation_energy_eV_per_atom": -1.415}, {"formula": "AgSbO3", "space_group": "Fd-3m", "share_of_atoms": 0.263, "formation_energy_eV_per_atom": -1.151, "structure_is_from": "the Materials Project"}], "energy_above_that_mixture_meV_per_atom": -26}, "notes_on_the_results": {"notes": ["Through its 7 O, Ag shares edges with 4 Sb, and corners with 6 Sb. Through its 6 O, Sb1 shares edges with 2 Sb, and corners with 2 Ag and 6 Sb (Sb–O–Sb 127 to 129°). Through its 6 O, Sb2 shares edges with 1 Ag and 1 Sb, and corners with 2 Ag and 5 Sb (Sb–O–Sb 134 to 148°). Through its 6 O, Sb3 shares edges with 1 Ag and 1 Sb, and corners with 7 Sb (Sb–O–Sb 127 to 136°).", "The relaxed crystal is itself among the listed phases, one built by analogy with a form of KSb₅O₁₃.", "No moments survive from a start with parallel spins.", "The band gap is indirect, from the zone-boundary point k = (0.5, 0.5, 0) to Γ. The least direct gap lies at Γ. Here k is in the reciprocal axes of the conventional cell.", "Its band edges weren't searched for again with spin–orbit coupling, so its gap with that may be too wide."]}, "run_times": {"relaxation_and_ground_state": ["The learned potential PET-MAD, first guess at the structure, which DFT may not use (38 atoms): 16 s on 4 vCPUs (AMD EPYC).", "Our DFT code, r²SCAN single point, 2 runs (38 atoms): 14 s (24 k-points, spin-polarised) and 21 s (128 k-points) on 16 vCPUs (AMD EPYC).", "Our DFT code, r²SCAN single point (38 atoms, 24 k-points): 26 s on 4 vCPUs (AMD EPYC).", "Our DFT code, r²SCAN relaxation, 2 runs (38 atoms): 22 s (96 k-points, 2 steps) and 23 s (48 k-points, 6 steps) on 16 vCPUs (AMD EPYC).", "Our DFT code, r²SCAN single point with band energies, 2 runs (38 atoms, 48 k-points): 17 s (bands at 27 k-points) and 27 s (bands at 71 k-points) on 16 vCPUs (AMD EPYC).", "Our DFT code, r²SCAN+SOC single point with band energies (38 atoms, 24 k-points, bands at 12 k-points): 35 s on 16 vCPUs (AMD EPYC).", "Together these used 45 vCPU-minutes."]}}